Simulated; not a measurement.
{"title": "AsH₃(g) → AsH₂* + H*, at two top atoms that face each other across a trough (bare Ga and bare N) on GaN(10-10)", "sort": "dissociative adsorption", "process": "epitaxy on GaN from the vapour, or its doping, pretreatment or contamination", "equation": "AsH₃(g) → AsH₂* + H*", "surface": "GaN(10-10): the unreconstructed m-plane. It is clean. The site is two top atoms that face each other across a trough (Ga and N), which are bare. In the equation, * marks a group on the surface.", "molecules": ["arsine"], "series": [{"series": "dissociative adsorption, as the reaction changes (crystal: GaN; face: (10-10); cover of the other sites: none; at two top atoms that face each other across a trough (bare Ga and bare N))", "what_changes": "the reaction", "here": "AsH₃(g) → AsH₂* + H*"}, {"series": "dissociative adsorption, as the site changes (reaction: AsH₃(g) → AsH₂* + H*; crystal: GaN; face: (10-10); cover of the other sites: none)", "what_changes": "the site", "here": "at two top atoms that face each other across a trough (bare Ga and bare N)"}, {"series": "dissociative adsorption, as the crystal changes (reaction: AsH₃(g) → AsH₂* + H*; face: (10-10); cover of the other sites: none; site: two top atoms that face each other across a trough)", "what_changes": "the crystal", "here": "GaN, at two top atoms that face each other across a trough (bare Ga and bare N)"}], "method": {"slab": "The slab has 6 atomic layers, and was built at the bulk's r²SCAN+rVV10 lattice constants. Its lowest two layers are held, as is the underside's ending of H. The top's reconstruction and cover were chosen, and weren't tested against others. For this record DFT relaxed all but the 48 held atoms of the slab's 112 (Ga₄₈N₄₈H₁₆), in a periodic cell of 12.71 by 10.35 Å at 90° (1.32 nm²) that is 25 Å high.", "dft": "Plane-wave PAW DFT in our DFT code, with a cutoff of 510 eV (around which the plane waves fade out), a 2×2 mesh of k-points shifted from Γ by 0.5 and 0.5 of a step, Gaussian smearing of 0.02 eV and a dipole correction. Each gas is one molecule in a box, at the same cutoff. Structures were converged on r²SCAN+rVV10's own forces, to 0.03 eV/Å unless a doubt says otherwise, by our optimiser, in which a learned potential only chooses the next point. Each energy is then a single point with a search for lower electronic states, magnetic ones included. The values in HSE06-D3(BJ), rev-vdW-DF2, RPBE and ωB97M-V are such single points on r²SCAN+rVV10's structures, and not those methods' own minima or saddles. RPBE has no dispersion term, so can put a state that dispersion binds, as it does a large adsorbed molecule, far too high.", "search": "Paths were searched with the potential PET-MAD (PET-MAD-S 1.6, learned from r²SCAN without spin), with D3(BJ) added. From 2 choices of reacting atoms it relaxed 99 poses with the bonds half made, tried to climb from 6 of them to saddles, and drove the bonds from 10 other starts, and found 6 paths, repeats included. The choices were of these sorts: AsH₂ goes to the Ga atom and H to the N atom; AsH₂ goes to the N atom and H to the Ga atom. 3 of the lowest paths were then tried in DFT. The record gives one that runs downhill from the gas if there is one, and otherwise the lowest, preferring those without side reactions. Each saddle has a negative curvature in DFT, and was followed down on both sides. A lower path, or another reaction altogether, may exist. Any barrier between the gas and the path's start wasn't searched for in DFT.", "zero_point_terms": "They are harmonic, from the vibrations of 12 atoms at and around the reacting bonds, with all the others held. Each is for r²SCAN+rVV10's own states, and needn't suit a method whose value is between others.", "warnings": "The optimiser's points go through the program's interface for dynamics, which can warn of a trajectory's energy whenever the search jumps to an unrelated structure. A real change of electronic state at a given structure shows against its single point, and is then listed as a doubt."}, "known_errors": ["This sort of step missed our check against measurements. Against 3 measured activation energies of hydrides' and HCl's sticking on Si(001) and Ge(001), with zero-point terms added and the lowest of our mechanisms for each, r²SCAN+rVV10 was off by 0.33 eV on average (98% of their mean size), and too low in each. On the same structures the error was 0.26 eV (77%) in HSE06-D3(BJ), 0.21 eV (62%) in rev-vdW-DF2, 0.19 eV (57%) in RPBE. An apparent activation energy of sticking is only a rough measure of the saddle's energy from the gas.", "In 94 random steps of this kind, a second search with two to four times the tries found a path more than 0.1 eV lower, or one with no barrier, in 6, where barriers averaged 1.0 eV. Six slower ones hadn't ended, and neither search can find a mechanism that wasn't among its routes.", "On our structures, mostly of non-metals, VASP's single points repeated 133 of r²SCAN+rVV10's barriers to 0.008 eV on average (1% of their mean size), and 159 reaction energies to 0.012 eV (1%). A finer k-mesh moved such values by under 0.01 eV on average (under 1%), and by 0.17 eV at most.", "Energies are electronic ones, extrapolated to no smearing, with no zero-point, thermal or entropy terms and no spin–orbit coupling. They hold for this slab and coverage, and the slab's size wasn't varied for this case."], "reacting_bonds": {"site_and_mechanism": "AsH₂ goes to the Ga atom and H to the N atom", "bonds_to_form": ["As113–Ga2", "H114–N14"], "bonds_to_break": ["As113–H114"]}, "outcome": "One saddle was found on the path.", "values": [{"quantity": "barrier", "definition": "The energy of the saddle less that of the path's start.", "eV": {"r²SCAN+rVV10": 0.24, "HSE06-D3(BJ)": 0.23, "rev-vdW-DF2": 0.23, "RPBE": 0.25, "ωB97M-V": 0.35}, "agreement": "The slab's 4 methods with dispersion span 0.12 eV, or 50% of r²SCAN+rVV10's value.", "zero_point_term_to_add_eV": {"r²SCAN+rVV10": -0.07}}, {"quantity": "saddle's energy from the gas", "definition": "The energy of the saddle less that of the reactants apart. It's negative where the saddle lies below the gas's level.", "eV": {"r²SCAN+rVV10": -0.63, "HSE06-D3(BJ)": -0.77, "rev-vdW-DF2": -0.5, "RPBE": 0.01, "ωB97M-V": -0.51}, "agreement": "The slab's 4 methods with dispersion agree on the sign, and span 0.27 eV, or 43% of r²SCAN+rVV10's value.", "zero_point_term_to_add_eV": {"r²SCAN+rVV10": 0.0}}, {"quantity": "reverse barrier", "definition": "The energy of the saddle less that of the path's end.", "eV": {"r²SCAN+rVV10": 1.38, "HSE06-D3(BJ)": 1.44, "rev-vdW-DF2": 1.33, "RPBE": 1.41, "ωB97M-V": 1.53}, "agreement": "The slab's 4 methods with dispersion span 0.20 eV, or 14% of r²SCAN+rVV10's value.", "zero_point_term_to_add_eV": {"r²SCAN+rVV10": -0.13}}, {"quantity": "adsorption energy", "definition": "The energy of the path's start less that of the reactants apart. It's negative where the gas binds, before it reacts. Only places near the reacting sites were searched.", "eV": {"r²SCAN+rVV10": -0.87, "HSE06-D3(BJ)": -1.01, "rev-vdW-DF2": -0.73, "RPBE": -0.25, "ωB97M-V": -0.86}, "agreement": "The slab's 4 methods with dispersion agree on the sign, and span 0.28 eV, or 32% of r²SCAN+rVV10's value. RPBE, without dispersion, has the same sign as r²SCAN+rVV10.", "zero_point_term_to_add_eV": {"r²SCAN+rVV10": 0.07}}, {"quantity": "reaction energy", "definition": "The energy of the path's end less that of the reactants apart. It's negative where the step releases energy. The product is the minimum in which this path ends, and may not be the lowest.", "eV": {"r²SCAN+rVV10": -2.01, "HSE06-D3(BJ)": -2.21, "rev-vdW-DF2": -1.83, "RPBE": -1.4, "ωB97M-V": -2.04}, "agreement": "The slab's 4 methods with dispersion agree on the sign, and span 0.38 eV, or 19% of r²SCAN+rVV10's value. RPBE, without dispersion, has the same sign as r²SCAN+rVV10.", "zero_point_term_to_add_eV": {"r²SCAN+rVV10": 0.13}}], "rate_constants": {"about": "log₁₀ of rates in s⁻¹ over one saddle at one site, by harmonic transition-state theory. Each takes its method's energies, and r²SCAN+rVV10's quantum vibrations of the atoms that the zero-point terms cover, with those under 50 cm⁻¹ raised to that. The spread is that of the methods with dispersion. It isn't the whole error, since tunnelling, other paths, anharmonic motion and the other atoms' entropy are left out. None is given where a barrier is too low for the theory, or from a molecule that the method binds by under 3kT. They haven't been checked against measurements, and aren't rates of growth or etching.", "tables": [{"of": "From the gas over the saddle. It's for a free site and an ideal gas at 1 Torr, and holds while adsorbed molecules mostly desorb again. None is given where they would mostly fill the site.", "rates": [{"celsius": 1100, "log10_per_second": {"r²SCAN+rVV10": null, "HSE06-D3(BJ)": null, "rev-vdW-DF2": 4.4, "RPBE": 2.6, "ωB97M-V": 4.5}}]}, {"of": "From the path's start over the saddle. The molecule can desorb instead, so this doesn't rank gases by how readily they react.", "rates": [{"celsius": 700, "log10_per_second": {"r²SCAN+rVV10": 11.9, "HSE06-D3(BJ)": 11.9, "rev-vdW-DF2": 11.9, "RPBE": null, "ωB97M-V": 11.4}, "spread_in_decades": 0.5}, {"celsius": 900, "log10_per_second": {"r²SCAN+rVV10": 12.1, "HSE06-D3(BJ)": 12.1, "rev-vdW-DF2": 12.1, "RPBE": null, "ωB97M-V": 11.6}, "spread_in_decades": 0.5}, {"celsius": 1100, "log10_per_second": {"r²SCAN+rVV10": 12.2, "HSE06-D3(BJ)": 12.3, "rev-vdW-DF2": 12.3, "RPBE": null, "ωB97M-V": 11.8}, "spread_in_decades": 0.5}]}, {"of": "Backwards from the path's end over the saddle.", "rates": [{"celsius": 700, "log10_per_second": {"r²SCAN+rVV10": 6.2, "HSE06-D3(BJ)": 5.9, "rev-vdW-DF2": 6.5, "RPBE": 6.1, "ωB97M-V": 5.5}, "spread_in_decades": 1.0}, {"celsius": 900, "log10_per_second": {"r²SCAN+rVV10": 7.4, "HSE06-D3(BJ)": 7.1, "rev-vdW-DF2": 7.6, "RPBE": 7.3, "ωB97M-V": 6.7}, "spread_in_decades": 0.9}, {"celsius": 1100, "log10_per_second": {"r²SCAN+rVV10": 8.2, "HSE06-D3(BJ)": 8.0, "rev-vdW-DF2": 8.4, "RPBE": 8.1, "ωB97M-V": 7.7}, "spread_in_decades": 0.7}]}]}, "states": {"about": "All of these are r²SCAN+rVV10's, unless a key names another method. An atom's number is its place in the cell, and a bonded neighbour is any atom within about 1.3 times the sum of the covalent radii, which at a saddle can be a mere contact. Energies count from the surface before the step, with any arriving gas far away. An imaginary wavenumber is from DFT's curvature along a direction that the optimiser's model gave, so its size is a lower limit. Stiff vibrations are the harmonic ones above 1300 cm⁻¹, of the atoms around the reacting bonds alone. A slab's gap and edges are those of the whole thin slab at its k-points, surface states and underside included, so they aren't the material's own. Those points omit Γ, so they can overstate even the slab's gap, and serve only to compare states. Where a molecule has no bound empty level, its LUMO is a state of its box. The dipole is the whole cell's, and is positive where its positive end is on top.", "in_order": [{"state": "the surface before the step", "is": "a minimum", "bonded_neighbours_Å": {"Ga2": "N6 1.81, N22 1.90, N23 1.90", "N14": "Ga10 1.81, Ga18 1.88, Ga19 1.88"}, "bader_charges_e": {"Ga2": 1.55, "N14": -1.59}, "gap_eV": {"r²SCAN+rVV10": 2.66, "HSE06-D3(BJ)": 3.49}, "band_edges_from_the_vacuum_eV": {"r²SCAN+rVV10": {"highest_filled": -5.93, "lowest_empty": -3.26}, "HSE06-D3(BJ)": {"highest_filled": -6.32, "lowest_empty": -2.84}}, "dipole_e_Å": 0.14}, {"state": "the arriving gas", "is": "a molecule of AsH₃", "lengths_Å": {"As113–H114": 1.52}, "stiff_vibrations_per_cm": [2189, 2204, 2204], "bonded_neighbours_Å": {"As113": "H116 1.52, H115 1.52, H114 1.52", "H114": "As113 1.52"}, "bader_charges_e": {"As113": 0.75, "H114": -0.25}, "homo_lumo_gap_eV": {"r²SCAN+rVV10": 6.79, "HSE06-D3(BJ)": 6.85}}, {"state": "the path's start", "is": "a minimum", "energy_eV": -0.87, "lengths_Å": {"As113–Ga2": 2.6, "H114–N14": 2.94, "As113–H114": 1.5}, "stiff_vibrations_per_cm": [2200, 2275, 2296], "bonded_neighbours_Å": {"Ga2": "N6 1.84, N22 1.94, N23 1.94, As113 2.60", "N14": "Ga10 1.82, Ga19 1.90, Ga18 1.90", "As113": "H114 1.50, H115 1.50, H116 1.51, Ga2 2.60", "H114": "As113 1.50"}, "bader_charges_e": {"Ga2": 1.55, "N14": -1.6, "As113": 0.76, "H114": -0.18, "sum over the atoms from the gas": 0.16}, "gap_eV": {"r²SCAN+rVV10": 2.53, "HSE06-D3(BJ)": 3.36}, "dipole_e_Å": 0.57}, {"state": "the saddle", "is": "a saddle", "energy_eV": -0.63, "lengths_Å": {"As113–Ga2": 2.53, "H114–N14": 1.79, "As113–H114": 1.56}, "angles_deg": {"H114–As113–Ga2": 97, "As113–H114–N14": 137}, "imaginary_wavenumber_per_cm": 397, "stiff_vibrations_per_cm": [1750, 2256, 2281], "bonded_neighbours_Å": {"Ga2": "N6 1.84, N22 1.96, N23 1.96, As113 2.53", "N14": "Ga10 1.82, Ga18 1.91, Ga19 1.91", "As113": "H115 1.50, H116 1.50, H114 1.56, Ga2 2.53", "H114": "As113 1.56"}, "bader_charges_e": {"Ga2": 1.53, "N14": -1.57, "As113": 0.51, "H114": 0.03, "sum over the atoms from the gas": 0.14}, "gap_eV": {"r²SCAN+rVV10": 2.47, "HSE06-D3(BJ)": 3.31}, "dipole_e_Å": 0.54}, {"state": "the path's end", "is": "a minimum", "energy_eV": -2.01, "lengths_Å": {"As113–Ga2": 2.45, "H114–N14": 1.02, "As113–H114": 2.58}, "stiff_vibrations_per_cm": [2176, 2188, 3377], "bonded_neighbours_Å": {"Ga2": "N6 1.88, N23 2.03, N22 2.03, As113 2.45", "N14": "H114 1.02, Ga10 1.89, Ga18 1.98, Ga19 1.98", "As113": "H116 1.52, H115 1.52, Ga2 2.45", "H114": "N14 1.02"}, "bader_charges_e": {"Ga2": 1.4, "N14": -1.49, "As113": 0.16, "H114": 0.4, "sum over the atoms from the gas": 0.09}, "gap_eV": {"r²SCAN+rVV10": 2.01, "HSE06-D3(BJ)": 2.79}, "dipole_e_Å": 0.06}]}, "structures": {"about": "Positions in Å of the reacting groups and the atoms that hold them, with the vacuum along +z. The slab is periodic in its plane, so two bonded atoms may be printed a cell apart. The minima and saddles are r²SCAN+rVV10's.", "the path's start": "Ga2 4.76 2.67 13.81; N6 4.76 4.51 13.91; Ga10 4.77 -2.45 13.63; N14 4.77 -0.65 13.90; Ga18 3.17 -0.03 13.06; Ga19 6.36 -0.03 13.06; N22 3.18 1.91 12.99; N23 6.35 1.91 12.99; As113 4.77 1.40 16.08; H114 3.65 0.45 16.38; H115 5.94 0.52 16.39; H116 4.74 2.21 17.36", "the saddle": "Ga2 4.77 2.72 13.87; N6 4.77 4.56 13.90; Ga10 4.77 -2.50 13.61; N14 4.77 -0.70 13.89; Ga18 3.17 -0.03 13.06; Ga19 6.36 -0.03 13.06; N22 3.20 1.91 13.01; N23 6.33 1.91 13.01; As113 4.78 1.51 16.09; H114 4.77 0.06 15.52; H115 5.94 1.65 17.02; H116 3.64 1.66 17.06", "the path's end": "Ga2 4.77 2.68 14.06; N6 4.77 4.55 13.87; Ga10 4.77 -2.60 13.61; N14 4.77 -0.73 13.87; Ga18 3.13 0.01 13.03; Ga19 6.40 0.01 13.03; N22 3.20 1.92 13.01; N23 6.33 1.92 13.01; As113 4.77 1.70 16.30; H114 4.77 -0.44 14.85; H115 5.87 2.64 16.73; H116 3.68 2.66 16.74"}, "run_times": ["relaxations with the learned potential PET-MAD and D3(BJ) (112 atoms): 22 s on 8 vCPUs (Intel Xeon).", "search for the step's paths with the learned potential PET-MAD and D3(BJ) (116 atoms): 2,402 s on 16 vCPUs (AMD EPYC).", "r²SCAN+rVV10 relaxation in our DFT code, with the learned potential PET-MAD choosing the steps, 3 runs (112 to 116 atoms): 55 to 164 s each on 16 vCPUs (AMD EPYC).", "r²SCAN+rVV10 single point in our DFT code, with a search for lower electronic states, 6 runs (112 to 116 atoms): 89 to 301 s each on 16 vCPUs (AMD EPYC, Intel Xeon).", "r²SCAN+rVV10 relaxation of a molecule in our DFT code, with the learned potential PET-MAD choosing the steps (4 atoms): 14 s on 8 vCPUs (AMD EPYC).", "r²SCAN+rVV10 single point of a molecule in our DFT code, with a search for lower electronic states (4 atoms): 15 s on 8 vCPUs (AMD EPYC).", "r²SCAN+rVV10 search for saddles and their ends in our DFT code, with the learned potential PET-MAD choosing the steps (116 atoms): 1,266 s on 16 vCPUs (AMD EPYC).", "rev-vdW-DF2 single point of a molecule in our DFT code, with a search for lower electronic states (4 atoms): 11 s on 8 vCPUs (AMD EPYC).", "RPBE single point of a molecule in our DFT code, with a search for lower electronic states (4 atoms): 7 s on 8 vCPUs (AMD EPYC).", "HSE06-D3(BJ) single point of a molecule in our DFT code, with a search for lower electronic states (4 atoms): 12 s on 8 vCPUs (AMD EPYC).", "ωB97M-V single point of a molecule in our DFT code, with a search for lower electronic states (4 atoms): 36 s on 8 vCPUs (AMD EPYC).", "rev-vdW-DF2 single point in our DFT code, with a search for lower electronic states (112 atoms): 70 s on 16 vCPUs (AMD EPYC).", "RPBE single point in our DFT code, with a search for lower electronic states (112 atoms): 53 s on 16 vCPUs (AMD EPYC).", "HSE06-D3(BJ) single point in our DFT code, with a search for lower electronic states (112 atoms): 26 s on one H200.", "ωB97M-V single point in our DFT code, with a search for lower electronic states (112 atoms): 59 s on one H200.", "rev-vdW-DF2 single points on 3 structures in our DFT code, with a search for lower electronic states (116 atoms): 424 s on 16 vCPUs (AMD EPYC).", "RPBE single points on 3 structures in our DFT code, with a search for lower electronic states (116 atoms): 348 s on 16 vCPUs (AMD EPYC).", "HSE06-D3(BJ) single points on 3 structures in our DFT code, with a search for lower electronic states (116 atoms): 3,263 s on 16 vCPUs (AMD EPYC).", "ωB97M-V single points on 3 structures in our DFT code, with a search for lower electronic states (116 atoms): 18,743 s on 16 vCPUs (Intel Xeon).", "r²SCAN+rVV10 force constants by finite differences in our DFT code, 4 runs (112 to 116 atoms): 834 to 1,896 s each on 16 vCPUs (AMD EPYC, Intel Xeon).", "r²SCAN+rVV10 force constants by finite differences in our DFT code (4 atoms): 38 s on 8 vCPUs (AMD EPYC)."]}